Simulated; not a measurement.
{"formula": "Sc3Te", "space_group": "P4/mmm", "property": "relaxed structure and formation energy", "method": {"name": "r²SCAN", "program": "dft", "known_error": "On compounds other than oxides and halides in our tests, it missed measured formation enthalpies by 0.06 eV per atom and volumes by 1.6% on average. Its competing phases and elements may have used any of our builds. Put on one zero, their energies agreed within 0.13 meV per atom in nine of ten, but about one magnetic run in fifty ended in another state."}, "notes": ["A learned potential took the relaxation's first steps, and DFT finished it. No distortion of lower symmetry was looked for, except any that an order of spins or orbitals brings, so the crystal may be unstable against one.", "The values with spin–orbit coupling rest on a further run, with no atom moved and the spins started along c. All the others leave it out.", "The hull is built from a list of measured and predicted phases of these elements, in the same method. Most of those were relaxed by a learned potential and then loosely by DFT, which in a few left the potential's cell as it was.", "In our tests the cohesive energies of 22 transition metals missed by 0.4 eV per atom on average, and a compound carries its elements' errors in proportion.", "The states at the Fermi level are averaged over about 0.1 eV.", "A label such as Sc1 counts that element's sites, in the structure's order.", "The formation energy is relative to hcp Sc (ferromagnetic in r²SCAN, unlike the real metal; the moments lower that metal by about 40 meV per Sc atom) and trigonal Te."], "caution": "Some of these results are doubtful; see the notes after them.", "values": {"formation_energy_eV_per_atom": -0.584, "energy_above_hull_meV_per_atom": 113, "cohesive_energy_eV_per_atom": 4.17, "band_gap_eV": 0.0, "states_at_fermi_level_per_eV_per_atom": 0.89, "unenhanced_sommerfeld_coefficient_mJ_per_K2_per_mol_of_atoms": 2.1, "density_g_per_cm3": 4.66, "volume_Å3_per_atom": 23.39, "magnetic_order": "ferrimagnetic", "kind_of_order_is_decided_in_this_method": false, "net_moment_μB_per_formula_unit": 0.03, "formation_energy_with_spin_orbit_eV_per_atom": -0.579, "band_gap_with_spin_orbit_eV": 0.0, "states_at_fermi_level_with_spin_orbit_per_eV_per_atom": 0.9, "dimensions_of_bonding": 3, "is_polar": false, "nearest_neighbours_Å": {"Sc–Te": 3.12, "Sc–Sc": 3.16}, "neighbours": {"Sc1": "8 Sc at 3.16 Å and 2 Te at 3.25 Å", "Sc2": "4 Te at 3.12 Å and 6 Sc (4 at 3.16, 1 at 3.17 and 1 at 3.33 Å)", "Te": "10 Sc (8 at 3.12 and 2 at 3.25 Å)"}, "lowest_mixture_of_other_formulas": [{"formula": "Sc8Te3", "space_group": "C2/m", "share_of_atoms": 0.917, "formation_energy_eV_per_atom": -0.761, "structure_is_from": "the Materials Project"}, {"formula": "Sc", "share_of_atoms": 0.083}], "energy_above_that_mixture_meV_per_atom": 113}, "structure": {"cell": {"a": 3.794, "c": 6.499}, "sites": [["Sc", "1a", 0, 0, 0], ["Sc", "2h", 0.5, 0.5, 0.2559], ["Te", "1b", 0, 0, 0.5]], "relaxed_in": "r²SCAN", "before_relaxation": {"source": "a calculated one from the Alexandria database", "space_group": "P4/mmm", "cell": {"a": 3.787, "c": 6.534}, "sites": [["Sc", "1a", 0, 0, 0], ["Sc", "2h", 0.5, 0.5, 0.2547], ["Te", "1b", 0, 0, 0.5]]}}, "notes_on_the_results": {"notes": ["Through its 2 Te, Sc1 shares corners with 18 Sc (Sc–Te–Sc 59 to 180°). Through its 4 Te, Sc2 shares a face with 1 Sc, edges with 8 Sc, and corners with 16 Sc (Sc–Te–Sc 59 to 180°).", "Another structure of this formula, one from Alexandria in space group Cmcm, lies 93 meV per atom below the crystal. That structure has a formation energy of −0.677 eV per atom and 23.8 Å³ per atom, and is listed with 8 atoms in its primitive cell. On its own mesh of k-points, that structure's gap is zero in r²SCAN (a full calculation may find another magnetic order, and a gap that differs by about 1 eV).", "The magnetic order is undecided, since the lowest states are too close to rank with confidence. DFT often gives a metal weak moments that the real one lacks, so this one's may not be real."]}, "run_times": {"relaxation_and_ground_state": ["The learned potential PET-MAD, first guess at the structure, which DFT may not use (4 atoms): 13 s on 4 vCPUs (AMD EPYC).", "r²SCAN single point, 10 runs: from 6 s to 37 s (both of those: 4 atoms, 486 k-points, spin-polarised, light settings) on 4 vCPUs, summing to 3.3 min.", "r²SCAN relaxation, 2 runs (4 atoms, 392 k-points, spin-polarised): 25 s (4 steps) and 27 s (6 steps) on 4 vCPUs (Intel Xeon).", "r²SCAN relaxation, 2 runs (4 atoms, 2,250 k-points, 5 steps): 24 s and 41 s (spin-polarised) on 16 vCPUs (Intel Xeon).", "r²SCAN single point with band energies (4 atoms, 2,250 k-points, bands at 209 k-points, spin-polarised): 19 s on 16 vCPUs (Intel Xeon).", "r²SCAN single point with density of states (4 atoms, 2,025 k-points, spin-polarised): 14 s on 16 vCPUs (Intel Xeon).", "r²SCAN+SOC single point with density of states (4 atoms, 2,025 k-points): 48 s on 16 vCPUs (Intel Xeon).", "Together these used 57 vCPU-minutes."]}}